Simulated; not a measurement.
{"formula": "YTiBO5", "space_group": "C2/c", "property": "Bader charges", "method": {"name": "r²SCAN, with Bader's analysis of the density", "program": "our DFT code", "known_error": "In our tests on over 100 crystals, our DFT code's and VASP's mean charges of an element differed by 0.01 e in the median, and by about 0.3 e at most, in perchlorates, where our DFT code's match a calculation with all the electrons."}, "notes": ["Sites are numbered by element in the order of the structure's list, and are given only where an element's atoms differ by 0.05 e or more.", "A Bader charge is not an oxidation state: in a salt it's usually smaller, and in an alloy it also counts how the atoms share the space.", "Our own script averages the atoms' charges, and gives any maximum of the density on a bond between two like atoms of a non-metal or metalloid to those atoms.", "The remaining notes are on the crystal's structure and ground state.", "In a wide-gap oxide of Ti, V, Nb, Ta, Mo or W, the gap in r²SCAN is typically 0 to 15% below the measured edge of absorption, by our tests."], "values": {"mean_charges_e": {"Y": 2.28, "Ti": 2.37, "B": 2.42, "O": -1.41}, "charges_of_unlike_sites_e": {"O1": -1.22, "O2": -1.47, "O3": -1.45}, "mean_basin_volumes_Å3": {"Y": 12.3, "Ti": 6.7, "B": 1.3, "O": 12.4}}, "structure": {"cell": {"a": 6.247, "b": 8.375, "c": 6.775, "beta": 112.21}, "sites": [["Y", "4e", 0, 0.3424, 0.25], ["Ti", "4a", 0, 0, 0], ["B", "4e", 0, 0.6815, 0.25], ["O", "4e", 0, 0.0827, 0.25], ["O", "8f", 0.1044, 0.2181, 0.6277], ["O", "8f", 0.1717, 0.4279, 0.909]], "relaxed_in": "r²SCAN", "starting_structure": "a calculated one from the Alexandria database"}, "ground_state": {"method": "r²SCAN", "program": "our DFT code", "energy_above_hull_meV_per_atom": 79, "magnetic_order": "none"}, "run_times": {"this_property": ["Our DFT code, r²SCAN single point with Bader charges (16 atoms, 245 k-points): 10 s on 16 vCPUs (AMD EPYC)."]}}